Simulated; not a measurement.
{"formula": "SrCu2SiS4", "space_group": "I222", "property": "electric field gradients and quadrupole couplings", "method": {"name": "r²SCAN", "program": "dft", "known_error": "In our tests on 74 crystals, 83 quadrupole couplings of various elements lay typically 10% from the measured ones, and within 25% four times in five, though small ones can be far off."}, "notes": ["The gradients are for atoms at rest. Vzz is the tensor's principal value of largest size. A coupling is the size of eQVzz/h, for the isotope's tabulated quadrupole moment Q (Stone, IAEA, INDC(NDS)-0833, 2021).", "The remaining notes are on the crystal's structure and ground state.", "r²SCAN puts Cu's and Ag's filled d levels too high, so such a compound's gap is typically 0.6 to 1.1 eV too narrow, and can close."], "structure": {"cell": {"a": 6.17, "b": 6.789, "c": 7.741}, "sites": [["Sr", "2a", 0, 0, 0], ["Cu", "4j", 0, 0.5, 0.179], ["Si", "2c", 0, 0, 0.5], ["S", "8k", 0.2008, 0.1801, 0.34]], "relaxed_in": "r²SCAN", "starting_structure": "a calculated one from the Alexandria database"}, "values": {"sites": {"Sr": {"Vzz_1e21_V_per_m2": 1.98, "asymmetry": 0.33, "isotope": "87Sr", "quadrupole_coupling_size_MHz": 14.6, "highest_NQR_line_MHz": 2.41}, "Cu": {"Vzz_1e21_V_per_m2": -8.65, "asymmetry": 0.33, "Vzz_axis": "towards a neighbouring S", "isotope": "63Cu", "quadrupole_coupling_size_MHz": 46.0, "highest_NQR_line_MHz": 23.4}, "Si": {"Vzz_1e21_V_per_m2": 0.21, "asymmetry": 0.72}, "S": {"Vzz_1e21_V_per_m2": 9.31, "asymmetry": 0.64, "isotope": "33S", "quadrupole_coupling_size_MHz": 15.6, "highest_NQR_line_MHz": 8.33}}}, "ground_state": {"method": "r²SCAN", "program": "dft", "energy_above_hull_meV_per_atom": 39, "magnetic_order": "none"}, "notes_on_the_results": {"notes": ["By Löwdin's projections, Cu's d orbitals hold 9.81 electrons, and dxy + dx²−y² − (dxz + dyz)/2 − dz² is +0.10, with z along the axis of Vzz. These counts move charge from anions to cations, so they compare only between sites with like neighbours, and to about 0.03 electron. A positive imbalance makes Vzz more positive, but uneven p orbitals, which aren't counted, often outweigh it."]}, "run_times": {"this_property": ["r²SCAN single point with electric field gradients (8 atoms, 6×6×6 k-mesh): 13 s on 4 vCPUs (AMD EPYC).", "r²SCAN single point (8 atoms, 6×6×6 k-mesh): 15 s on 4 vCPUs (AMD EPYC).", "Together these used 1.9 vCPU-minutes."]}}